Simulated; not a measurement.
{"formula": "Mn3Co", "space_group": "I4/mmm", "property": "surface energy and work function", "of": {"face": "(0 0 1)", "terminations": ["2 Mn, with Mn at 1.52 Å beneath it as cut", "Mn, with Co at 0.09 Å beneath it as cut"]}, "method": {"name": "r²SCAN on a slab", "program": "dft", "known_error": "In our r²SCAN tests on four faces of Fe and Ni, work functions were 0.25 to 1.0 eV too low, and Fe's mean surface energy matched measurement; other magnets' are untested."}, "notes": ["The slab was started in the crystal's magnetic order, and no other was tried at the face.", "The surface stress is rough: in our test on one face of a metal, it went from 0.8 to 1.9 N/m with the mesh and the thickness.", "The moments are sizes, for each element's outermost atoms, however deep those lie. Each is within a sphere whose radius is about 0.4 of its atom's shortest bond, so a change in that bond at the face changes the value by that alone.", "The cut breaks 24.5 Mn–Co (2.58 Å) and 24.5 Mn–Mn (2.53 Å) bonds per nm², for the two new faces together.", "The slab's two sides differ, so its energy and stress are their means, and any pair of numbers is in the order of the terminations.", "The slab is bare and stoichiometric. A learned potential (PET-OMat) chose its cut and starting positions, from which r²SCAN relaxed it, with its middle held. A reconstruction may have been missed, and no other thickness was tried.", "The remaining notes are on the crystal's structure and ground state.", "r²SCAN puts the magnetic metals Cr, Fe and Co too low in energy beside many of their compounds, so one that has been made can seem unstable, most of all where that element is among its competing phases.", "r²SCAN can give a metal moments that are too large, or that the real one lacks, and can choose the wrong order.", "r²SCAN's large moments on Mn made several metals' volumes over 5% too large in our tests."], "caution": "The crystal's structure or ground state is in some doubt; see the notes after the results.", "values": {"mean_surface_energy_J_per_m2": 1.92, "work_function_eV": [3.81, 3.55], "mean_tensile_surface_stress_averaged_over_directions_N_per_m": 1.8, "outer_atoms_move_out_from_slab_middle_A": [{"Mn": 0.01}, {"Mn": 0.0}], "moment_within_spheres_of_topmost_atoms_μB": [{"Mn": 3.98, "Co": 1.57}, {"Mn": 4.26, "Co": 1.65}], "their_moment_within_spheres_in_the_crystal_μB": [{"Mn": 3.44, "Co": 1.6}, {"Mn": 3.51, "Co": 1.6}]}, "structure": {"cell": {"a": 4.038, "c": 12.724}, "sites": [["Mn", "4c", 0, 0.5, 0], ["Mn", "4d", 0, 0.5, 0.25], ["Mn", "4e", 0, 0, 0.1302], ["Co", "4e", 0, 0, 0.3769]], "relaxed_in": "r²SCAN", "starting_structure": "a calculated one from the Alexandria database", "slab": {"atoms": 16, "thickness_A": 12.7, "surface_cell": {"a": 4.04, "b": 4.04, "gamma": 90.0}}}, "ground_state": {"method": "r²SCAN", "program": "dft", "energy_above_hull_meV_per_atom": 71, "magnetic_order": "ferrimagnetic"}, "notes_on_the_results": {"notes": ["Another cut of this face gives 1.94 J/m², as the mean of its two sides.", "The remaining notes are on the crystal's structure and ground state.", "The crystal's relaxation moved far from the starting structure.", "Another structure of this formula, one from the Materials Project in space group Cmcm, lies 7 meV per atom below the crystal."]}, "run_times": {"this_property": ["The learned potential PET-OMat, first guess at the structure, which DFT may not use (8 atoms): 9 s on 4 vCPUs (Intel Xeon).", "The learned potential PET-OMat, screening and relaxations of candidate slabs, 3 runs (at most 96 atoms): from 26 s (1 face) to 98 s (14 faces) on 16 vCPUs, summing to 2.8 min.", "r²SCAN relaxation in a fixed cell, 6 runs (spin-polarised, cell with vacuum): from 49 s (16 atoms, 81 k-points, 5 steps) to 8.1 min (64 atoms, 27 k-points, 10 steps) on 16 vCPUs (Intel Xeon), summing to 28 min.", "r²SCAN single point, 10 runs (spin-polarised): from 50 s (16 atoms, 196 k-points, cell with vacuum) to 6.6 min (64 atoms, 70 k-points, cell with vacuum) on 16 vCPUs (Intel Xeon), summing to 30 min.", "Together these used 16 vCPU-hours.", "These runs were for 6 cuts of its faces together."]}}